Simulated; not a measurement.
{"material": "amorphous SiO₂/largely crystalline HfO₂ with an oxide layer of 75% Ce and 25% Al", "family": "dipole layers between amorphous silica and largely crystalline hafnia", "design": {"dopant": "Al", "codopant": "Ce", "share": 75}, "added_cations_1e14_per_cm2": {"Al": 1.81, "Ce": 5.44}, "method": "Learned potentials made this structure. NEP89 quenched the two films, and PET-MAD relaxed them, and then, with every mass set to 25 u, melted the middle of the stack at 5000 K, held it at 3200 K for 4.5 ps, cooled it to 1400 K in 9 ps and then to 100 K, and relaxed it. r²SCAN at 500 eV (PAW, Γ point, dipole correction) then relaxed it for up to 12 steps, towards 0.12 eV/Å. Atoms tagged 0 stayed where the potentials put them, and those tagged 2 moved as one body. The undoped stacks' and crystalline oxides' values were calculated beforehand in the DFT code, with the same PAW files. A threshold shift is the vacuum step of a blank, which is the same stack with a layer of HfO₂, less this stack's.", "check_against_measurements": "This method missed its check: for six elements, differences between mean shifts were 0.32 V off, where 0.25 was allowed and predicting no change gives 0.44. That supports a large change's direction, and not its size. The other quantities are unchecked. Measured with Al alone, in other stacks: +40 mV for each 10¹⁴/cm² (Suarez-Segovia et al., IEEE Electron Device Letters), and +0.12 V for 0.56 nm of its oxide (Zheng et al., IEEE Transactions on Electron Devices, 2022). No measured shift was compared for Ce.", "limits": "There is no silicon channel, gate metal or fixed charge, and the layer was put at the interface by hand. The potentials have no explicit long-range electrostatics. PET-MAD's energies favour large dipoles more than r²SCAN's do, so it probably exaggerates differences between layers. The slab's free faces can set its gap. The melt's height is fixed by an assumed volume for each oxide, which the added thickness mostly repeats.", "note": "This is one small glass. Its step scatters from glass to glass by 0.6 to 1.2 V, depending on the layer, so only the mean of many is a prediction. A state's shares are as the DFT code divides it among the atoms, and another division would give other shares.", "zero_of_the_shifts": "The blank only adds HfO₂ to HfO₂, which should shift nothing, yet its vacuum step lies 0.26 ± 0.05 V from that of the stack with no layer, for an unknown cause. So the zero of these shifts is unsure by about that much, and those from the blank were mostly more negative than the measured ones.", "threshold_shift_of_all_cells_V": {"mean": -0.369, "standard_error": 0.062, "cells": 121, "mean_from_the_stack_with_no_layer": -0.102}, "r2SCAN": {"vacuum_step_hafnia_less_silica_eV": 0.103, "slab_gap_eV": 0.383, "highest_filled_state_shares": {"O": 0.95, "Si": 0.0, "Hf": 0.05, "Ce": 0.0, "Al": 0.0}, "lowest_empty_state_shares": {"O": 0.03, "Si": 0.0, "Hf": 0.0, "Ce": 0.97, "Al": 0.0}, "threshold_shift_V": -1.894, "largest_force_left_eV_per_angstrom": 0.073, "dopants": {"Al": {"effective_coordination_number": 3.91, "oxygen_bond_angstrom": 1.751, "share_of_its_oxygens_on_Si": 0.62, "share_of_its_oxygens_on_Hf": 0.12}, "Ce": {"effective_coordination_number": 4.93, "oxygen_bond_angstrom": 2.251, "share_of_its_oxygens_on_Si": 0.36, "share_of_its_oxygens_on_Hf": 0.6}}, "Si_O_Si_bridges": 40, "oxygens_on_one_Si": 16, "O_O_bonds": 0}, "structure_from_the_learned_potentials": {"cell_angstrom": [10.5, 10.5, 30.0], "elements": "O O Si O Si O Si O O O O Si O Si O O Si O O O O O O Si O O O O Si O O O Si Si Si O O Si O O Si O Si O O Si Si O O Si O Si Si O Si Si O O O O O O O O O O O Si O O Si Si Hf O O Hf O Hf Hf O O O O O O Hf O Hf O O O O O Hf Hf O Hf Hf O O Hf Hf O O Hf Hf Hf O O Hf O Hf O O O O O O Hf Hf O O O Hf O Hf O O O O O O O O O O O O Hf O O O Hf Hf Ce O O O O Al Ce Ce Ce O Al O O O O O O O O O O Ce Ce", "tags": "11100011000100101010111111001111011110100100110001010000101110011011010122222211221222221121222212211121121121211122221212121121112111112112112111111111111111111111111", "positions_angstrom": [[7.528, 2.946, 10.624], [2.968, 5.605, 10.232], [3.044, 5.598, 11.88], [10.055, 2.446, 9.279], [4.059, 4.326, 6.329], [10.076, 6.903, 8.121], [2.039, 1.856, 14.513], [9.291, 1.24, 13.147], [9.13, 8.247, 6.243], [6.52, 6.773, 8.084], [8.006, 0.011, 6.175], [5.08, 0.196, 11.523], [5.602, 4.932, 6.264], [1.937, 6.441, 6.022], [1.006, 7.575, 10.079], [5.473, 0.71, 6.912], [6.079, 9.804, 14.206], [7.048, 4.171, 8.316], [9.916, 7.442, 13.526], [9.766, 10.467, 8.028], [9.187, 0.492, 10.543], [5.674, 7.799, 10.336], [3.701, 0.524, 10.714], [3.639, 1.777, 9.631], [4.339, 4.067, 16.26], [10.482, 9.676, 12.281], [3.003, 5.303, 5.483], [2.064, 6.485, 7.647], [10.143, 0.714, 11.865], [4.938, 9.097, 15.094], [0.981, 4.532, 8.822], [4.549, 6.149, 12.188], [3.913, 1.186, 6.756], [5.939, 6.603, 11.466], [7.488, 4.398, 9.853], [5.152, 2.409, 9.532], [1.975, 6.492, 12.694], [9.46, 9.825, 6.538], [6.424, 5.299, 10.596], [7.665, 1.368, 8.369], [1.809, 9.397, 6.279], [8.22, 7.906, 9.914], [6.841, 5.403, 7.261], [6.835, 9.361, 8.288], [6.353, 0.302, 10.493], [10.343, 3.946, 9.798], [6.793, 7.977, 9.143], [0.389, 10.054, 5.754], [3.007, 0.001, 6.046], [5.729, 4.482, 15.599], [3.948, 2.685, 6.037], [2.588, 4.502, 9.12], [1.074, 7.456, 8.482], [0.328, 6.162, 5.716], [9.141, 1.09, 9.044], [9.542, 6.713, 6.594], [1.015, 2.874, 13.73], [3.537, 4.511, 7.81], [8.66, 4.67, 14.002], [5.488, 1.814, 12.039], [9.025, 4.911, 9.859], [3.166, 1.264, 8.201], [1.465, 8.93, 7.842], [0.324, 4.062, 11.345], [5.264, 9.684, 12.705], [2.218, 7.992, 5.517], [1.011, 1.608, 11.58], [6.31, 1.939, 10.549], [8.254, 5.712, 6.481], [2.693, 3.042, 9.91], [6.946, 0.243, 7.418], [1.366, 3.134, 12.168], [9.79, 8.801, 24.079], [2.786, 2.304, 22.51], [8.035, 4.708, 24.506], [8.039, 0.894, 22.991], [9.784, 2.306, 22.508], [4.537, 0.894, 22.994], [3.115, 9.601, 15.654], [7.966, 8.483, 19.775], [2.786, 7.552, 22.494], [1.038, 9.946, 24.511], [5.136, 8.561, 19.312], [8.041, 9.95, 24.512], [9.788, 5.025, 22.691], [6.288, 8.803, 24.083], [6.286, 10.279, 22.702], [1.04, 6.14, 22.974], [9.68, 1.04, 18.628], [9.843, 5.931, 18.808], [4.534, 9.95, 24.517], [10.39, 8.66, 19.033], [9.793, 7.552, 22.491], [2.788, 3.557, 24.092], [6.287, 3.561, 24.087], [8.036, 2.264, 24.463], [9.676, 2.056, 20.408], [9.786, 3.558, 24.09], [9.789, 10.279, 22.695], [6.976, 3.978, 16.533], [4.556, 10.3, 18.32], [6.339, 7.149, 20.148], [4.539, 2.262, 24.467], [8.61, 6.39, 16.544], [6.42, 1.783, 19.972], [1.038, 0.893, 22.99], [9.664, 7.295, 20.35], [1.677, 4.135, 17.561], [1.038, 7.504, 24.45], [8.116, 4.815, 18.059], [1.038, 4.702, 24.507], [1.481, 4.899, 19.382], [2.955, 3.686, 19.87], [0.719, 5.937, 15.479], [6.288, 5.026, 22.686], [8.041, 7.51, 24.445], [6.283, 2.305, 22.507], [2.79, 5.022, 22.693], [2.838, 1.708, 20.313], [8.039, 6.143, 22.972], [4.491, 6.494, 20.796], [4.539, 4.706, 24.508], [6.626, 5.949, 18.645], [2.788, 8.801, 24.082], [3.088, 10.139, 19.711], [8.711, 9.797, 18.438], [1.034, 2.259, 24.464], [4.68, 1.965, 18.712], [6.004, 3.58, 14.243], [7.537, 9.123, 14.3], [6.29, 7.555, 22.493], [9.803, 1.277, 15.854], [1.942, 1.646, 18.466], [8.062, 6.195, 20.913], [0.942, 1.187, 20.917], [3.296, 8.896, 17.422], [4.541, 7.509, 24.445], [9.44, 3.702, 16.8], [3.323, 2.824, 17.414], [2.788, 10.277, 22.698], [7.737, 3.225, 19.461], [10.494, 3.495, 19.386], [4.538, 6.141, 22.972], [0.319, 2.41, 17.418], [7.839, 6.723, 14.6], [6.245, 0.893, 14.48], [1.87, 2.353, 16.011], [2.091, 6.657, 18.508], [7.172, 6.964, 12.431], [5.21, 2.135, 13.813], [9.752, 7.72, 11.322], [8.543, 2.946, 14.878], [0.291, 7.112, 17.067], [9.302, 9.127, 16.63], [1.059, 6.944, 14.108], [2.754, 4.018, 12.275], [3.869, 0.779, 16.588], [5.919, 6.026, 15.19], [4.714, 1.126, 20.96], [1.634, 0.285, 14.544], [1.004, 6.366, 20.866], [6.7, 0.27, 18.584], [3.523, 1.888, 13.92], [8.042, 0.917, 20.863], [1.464, 8.367, 15.128], [3.035, 7.954, 19.986], [9.914, 9.947, 14.66]]}, "structure_after_r2SCAN": {"cell_angstrom": [10.5, 10.5, 30.0], "elements": "O O Si O Si O Si O O O O Si O Si O O Si O O O O O O Si O O O O Si O O O Si Si Si O O Si O O Si O Si O O Si Si O O Si O Si Si O Si Si O O O O O O O O O O O Si O O Si Si Hf O O Hf O Hf Hf O O O O O O Hf O Hf O O O O O Hf Hf O Hf Hf O O Hf Hf O O Hf Hf Hf O O Hf O Hf O O O O O O Hf Hf O O O Hf O Hf O O O O O O O O O O O O Hf O O O Hf Hf Ce O O O O Al Ce Ce Ce O Al O O O O O O O O O O Ce Ce", "tags": "11100011000100101010111111001111011110100100110001010000101110011011010122222211221222221121222212211121121121211122221212121121112111112112112111111111111111111111111", "positions_angstrom": [[7.522, 2.927, 10.631], [3.003, 5.547, 10.258], [3.055, 5.514, 11.906], [10.055, 2.446, 9.279], [4.059, 4.326, 6.329], [10.076, 6.903, 8.121], [2.057, 1.625, 14.546], [9.302, 1.08, 13.211], [9.13, 8.247, 6.243], [6.52, 6.773, 8.084], [8.006, 0.011, 6.175], [5.101, 0.141, 11.52], [5.602, 4.932, 6.264], [1.937, 6.441, 6.022], [0.977, 7.537, 10.083], [5.473, 0.71, 6.912], [6.113, 9.619, 14.167], [7.048, 4.171, 8.316], [9.914, 7.264, 13.56], [9.766, 10.467, 8.028], [9.162, 0.506, 10.549], [5.696, 7.767, 10.354], [3.717, 0.482, 10.716], [3.637, 1.745, 9.648], [4.416, 3.697, 16.475], [10.403, 9.524, 12.211], [3.003, 5.303, 5.483], [2.064, 6.485, 7.647], [10.111, 0.603, 11.892], [4.957, 8.851, 14.986], [0.984, 4.54, 8.89], [4.556, 6.093, 12.21], [3.913, 1.186, 6.756], [5.947, 6.559, 11.488], [7.488, 4.378, 9.858], [5.134, 2.413, 9.578], [1.968, 6.405, 12.702], [9.46, 9.825, 6.538], [6.406, 5.269, 10.585], [7.665, 1.368, 8.369], [1.809, 9.397, 6.279], [8.223, 7.888, 9.919], [6.841, 5.403, 7.261], [6.835, 9.361, 8.288], [6.354, 0.296, 10.472], [10.35, 3.918, 9.855], [6.793, 7.977, 9.143], [0.389, 10.054, 5.754], [3.007, 0.001, 6.046], [5.773, 4.196, 15.795], [3.948, 2.685, 6.037], [2.597, 4.464, 9.138], [1.074, 7.456, 8.482], [0.328, 6.162, 5.716], [9.141, 1.09, 9.044], [9.542, 6.713, 6.594], [1.064, 2.711, 13.803], [3.537, 4.511, 7.81], [8.641, 4.498, 14.088], [5.508, 1.747, 12.088], [9.03, 4.893, 9.905], [3.166, 1.264, 8.201], [1.465, 8.93, 7.842], [0.302, 3.962, 11.416], [5.332, 9.573, 12.643], [2.218, 7.992, 5.517], [0.983, 1.508, 11.616], [6.294, 1.929, 10.587], [8.254, 5.712, 6.481], [2.669, 2.996, 9.911], [6.946, 0.243, 7.418], [1.358, 3.022, 12.234], [9.824, 8.26, 24.168], [2.821, 1.763, 22.6], [8.07, 4.167, 24.595], [8.073, 0.353, 23.08], [9.819, 1.765, 22.597], [4.572, 0.353, 23.083], [3.148, 9.321, 15.64], [7.987, 7.997, 19.867], [2.821, 7.011, 22.583], [1.073, 9.405, 24.6], [5.125, 8.063, 19.398], [8.076, 9.409, 24.601], [9.823, 4.484, 22.781], [6.323, 8.262, 24.172], [6.321, 9.738, 22.791], [1.074, 5.599, 23.063], [9.696, 0.566, 18.681], [9.894, 5.464, 18.891], [4.569, 9.408, 24.606], [10.381, 8.166, 19.064], [9.828, 7.011, 22.581], [2.823, 3.016, 24.181], [6.322, 3.02, 24.176], [8.07, 1.723, 24.552], [9.738, 1.515, 20.502], [9.821, 3.017, 24.179], [9.824, 9.738, 22.785], [7.05, 3.629, 16.651], [4.584, 9.792, 18.354], [6.377, 6.673, 20.243], [4.574, 1.721, 24.557], [8.72, 6.053, 16.609], [6.433, 1.263, 20.082], [1.073, 0.352, 23.079], [9.681, 6.808, 20.435], [1.662, 3.714, 17.66], [1.072, 6.963, 24.539], [8.17, 4.335, 18.263], [1.073, 4.161, 24.597], [1.498, 4.419, 19.486], [2.988, 3.166, 19.879], [0.831, 5.653, 15.456], [6.323, 4.484, 22.775], [8.075, 6.969, 24.534], [6.318, 1.764, 22.596], [2.824, 4.481, 22.783], [2.875, 1.18, 20.381], [8.073, 5.602, 23.061], [4.534, 5.984, 20.884], [4.574, 4.166, 24.597], [6.677, 5.519, 18.707], [2.822, 8.26, 24.171], [3.104, 9.655, 19.709], [8.707, 9.331, 18.502], [1.068, 1.718, 24.554], [4.684, 1.425, 18.81], [6.02, 3.391, 14.375], [7.574, 8.944, 14.286], [6.324, 7.014, 22.582], [9.838, 0.965, 15.893], [1.942, 1.188, 18.52], [8.102, 5.678, 20.976], [0.982, 0.641, 20.991], [3.38, 8.464, 17.329], [4.576, 6.968, 24.534], [9.483, 3.335, 16.902], [3.356, 2.397, 17.542], [2.822, 9.736, 22.787], [7.702, 2.741, 19.529], [10.492, 3.02, 19.515], [4.573, 5.6, 23.062], [0.349, 1.985, 17.51], [7.828, 6.508, 14.747], [6.257, 0.698, 14.497], [1.894, 1.996, 16.084], [2.129, 6.207, 18.642], [7.18, 6.86, 12.471], [5.225, 1.968, 13.892], [9.717, 7.58, 11.367], [8.578, 2.746, 14.975], [0.358, 6.697, 17.143], [9.26, 8.769, 16.642], [1.052, 6.757, 14.145], [2.741, 3.931, 12.298], [3.882, 0.412, 16.634], [5.964, 5.76, 15.445], [4.737, 0.581, 21.047], [1.655, 0.051, 14.473], [1.031, 5.88, 20.956], [6.731, -0.236, 18.646], [3.54, 1.719, 13.949], [8.08, 0.411, 20.931], [1.382, 8.17, 15.197], [3.073, 7.456, 20.151], [9.936, 9.688, 14.715]]}, "run_times": ["melt and quench of 2 cells with the learned potential PET-MAD, 64 runs (167 atoms): 2,063 to 5,557 s each on 4 vCPUs (AMD EPYC, Intel Xeon).", "r²SCAN relaxation, 128 runs (167 atoms): 404 to 10,695 s each on 16 vCPUs (AMD EPYC, Intel Xeon).", "HSE06 single point, 3 runs (167 atoms): 471 to 1,102 s each on 16 vCPUs (AMD EPYC, Intel Xeon)."]}